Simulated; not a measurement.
{"formula": "Mg3HgSe4", "space_group": "Pmn2_1", "property": "point defect", "of": {"defect": "interstitial Mg"}, "method": {"name": "r²SCAN+rVV10 supercell at one k-point, searched from several starting structures in PBEsol, corrected for its size, and set against HSE06's band edges", "program": "VASP 6.6.1, with our DFT code for the band edges and the permittivity, and pydefect 0.10.1 for the correction", "known_error": "This sort of defect wasn't checked systematically, but donors' levels deeper than 0.1 eV were 0.4 eV from measured ones on average, and anion vacancies' 0.6 eV; formation energies were 0.5 eV off for Schottky and Frenkel pairs, nearly all in halides, and a like calculation of neutral oxygen vacancies was 0.8 eV off."}, "notes": ["Charges from +2 to 0 were calculated, in a supercell of 48 atoms whose images lie 10.1 Å apart. There, at one mean-value k-point, away from Γ, VASP relaxed seven defect structures with PBEsol, and then, with r²SCAN+rVV10, the best at each charge that the defect held. A relaxation stops, often at its first step in the second functional, once it is predicted to gain under 4 meV more in the first or 8 meV in the second, and that gain is counted. One that runs out of steps may have up to 50 meV left. The size correction (after Kumagai and Oba) uses a static permittivity of 8.5 to 9.2 by axis.", "The remaining notes are on the crystal's structure and ground state.", "The gap in r²SCAN+rVV10 is typically 20 to 30% too narrow, by our tests."], "caution": "Some of these results are doubtful; see the notes after them.", "structure": {"cell": {"a": 8.466, "b": 7.33, "c": 6.896}, "sites": [["Mg", "2a", 0, 0.1674, 0], ["Mg", "4b", 0.2496, 0.3337, 0.4996], ["Hg", "2a", 0, 0.833, 0.5028], ["Se", "2a", 0, 0.1767, 0.372], ["Se", "2a", 0, 0.8342, 0.8905], ["Se", "4b", 0.2425, 0.3378, 0.8718]], "relaxed_in": "r²SCAN+rVV10", "starting_structure": "a calculated one from the Alexandria database"}, "values": {"host_band_gap_eV": 2.57, "stable_charges": [2, 1, 0], "further_charges_may_be_stable": true, "transition_levels": [{"charges": "+2/+1", "above_valence_band_eV": 1.25, "below_conduction_band_eV": 1.32}, {"charges": "+1/0", "above_valence_band_eV": 1.37, "below_conduction_band_eV": 1.2}], "formation_energy_with_fermi_level_at_valence_band_top_eV": {"+2": -0.91, "+1": 0.34, "0": 1.71}, "formation_energy_with_fermi_level_in_mid_gap_eV": 1.62, "growth_for_these_energies": {"favours_the_defect": "most", "chemical_potentials_from_elements_at_0_K_eV": {"Mg": -2.44}, "in_equilibrium_with": ["the phases into which the crystal would decompose, in its place", "elemental Hg", "solid HgSe from the Materials Project", "solid MgSe from the Materials Project"]}, "opposite_growth": {"chemical_potentials_from_elements_at_0_K_eV": {"Mg": -2.88}, "in_equilibrium_with": ["the phases into which the crystal would decompose, in its place", "solid MgSe from the Materials Project", "solid MgSe₂ from the Materials Project"], "adds_to_formation_energy_eV": 0.44}, "unpaired_electrons": {"+2": 0, "+1": 1, "0": 0}, "capture_of_a_carrier": {"charge_before": 2, "captures": "electron", "zero_phonon_line_eV": 1.32, "relaxation_energy_eV": 1.27, "mean_phonon_energy_meV": null, "huang_rhys_factor": null, "classical_barrier_to_nonradiative_capture_eV": null, "emission_peak_if_radiative_eV": null, "emission_width_at_300_K_eV": null}}, "ground_state": {"method": "r²SCAN+rVV10", "program": "our DFT code", "energy_above_hull_meV_per_atom": 30, "magnetic_order": "none"}, "notes_on_the_results": {"notes": ["Aligned by the mean electrostatic potential, HSE06's valence-band top lies 0.31 eV below r²SCAN+rVV10's, and its conduction-band bottom 0.17 eV above r²SCAN+rVV10's, whose gap is 2.09 eV with the supercell's settings. These values leave out spin–orbit coupling, which narrows the ground state's gap by 0.10 eV. Unless it is said below, a deep level stays put while those edges move, so its depth changes by that edge's shift.", "At a charge of +2, it has 6 Se at 2.68 to 2.99 Å and 3 Mg at 3.02 to 3.06 Å. At a charge of +1, with one unpaired electron and 38% of the atoms' spin on one Hg, it has 4 Se at 2.52 to 2.71 Å and 1 Hg at 2.93 Å, and one Hg atom has moved 2.8 Å away from it. At a charge of 0, it has 4 Se at 2.56 to 2.71 Å and 1 Hg at 2.81 Å, and one Hg atom has moved 2.7 Å away from it.", "These energies put the crystal 30 meV per atom above its competing phases of other formulas, which is within the functional's error, so it is taken as level with them, which narrows the chemical potentials' range or fixes them. From its element at 0 K, whatever else that would form, it costs 2.44 eV less.", "At a charge of +2 the defect can capture an electron from the conduction-band bottom, which frees 1.32 eV. The atoms then rearrange, by 45.3 amu^½ Å in mass-weighted distance, and give 1.27 eV to phonons, so the emission peaks at 0.04 eV. Of that relaxation, 0.17 eV is the correction for the cell's size, mostly for the ions' polarisation beyond it. The motion and its forces are only those within the cell. An atom moves by 1.5 Å or more, so that distance is too long if a like site lies nearer. By the forces that set off that motion, the phonons' mean energy is 9 meV, and so the Huang–Rhys factor is 141. That makes the band 0.25 eV wide at half its height in the cold, and 0.61 eV at 300 K. The two states' parabolas cross 0.00 eV up, which is the classical barrier to capture without light. Any error in HSE06's gap passes into these energies. One pair of parabolas doesn't describe so long a move, so the phonons' energy, the Huang–Rhys factor and the barrier can't be trusted. By these energies so much of what the capture frees goes to phonons that it would hardly give light, so its peak and width are only for information. In our tests in GaN, this method's emission peaks were 0.15 to 0.9 eV too low.", "No run was made at a negative charge, since the search stops where PBEsol shows no level of the defect's own for more electrons, so such a state isn't ruled out.", "With the Fermi level less than 0.46 eV above the valence-band top its energy is below zero, so it would form until it had pushed the Fermi level back.", "The charge +1 is stable by only 0.06 eV, which is within this method's error, so it may not be stable at all. Only its likeliest places were calculated, so a lower one may have been missed. At a charge of +1 and 0 it has pushed one Hg so far that it may have taken that atom's site, and left that atom as the interstitial. The two may then cost less apart. Only the nearest neighbours are listed, so longer bonds may be left out. HSE06 often makes so wide a gap too narrow, by a few tenths of an eV or, in the widest, by over 2 eV, so levels may lie further from one edge or both than is given, and one just inside the true gap may be missed. The edges' error also passes into the formation energies of charged states, and of those with a shallow or localised carrier."]}, "run_times": {"this_property": ["Our DFT code, r²SCAN single point, 2 runs (16 atoms): 12 s (24 k-points) and 42 s (96 k-points) on 4 vCPUs (AMD EPYC).", "Our DFT code, r²SCAN single point with band energies (16 atoms, 24 k-points, bands at 54 k-points): 20 s on 16 vCPUs (AMD EPYC).", "Our DFT code, r²SCAN single point with band energies, 2 runs (16 atoms): 24 s (24 k-points, bands at 9 k-points) and 34 s (54 k-points, bands at 4 k-points) on 4 vCPUs (AMD EPYC).", "Our DFT code, HSE06 single point with band energies (16 atoms, 36 k-points, bands at 1 k-point): 3.1 min on 16 vCPUs (AMD EPYC).", "Our DFT code, r²SCAN DFPT Γ-point phonons, permittivity and Born charges with their ground state (16 atoms, 36 k-points, further k-points of its own for the field's response): 2.1 min on 16 vCPUs (AMD EPYC).", "pydefect, finite-size charge corrections, 9 runs: 2 to 3 s each on 4 vCPUs (AMD EPYC), summing to 26 s.", "Its runs, timed or not, include those on the perfect crystal, and any on an element, but not those behind its hull of competing phases."]}}